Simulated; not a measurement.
{"formula": "V3Ge", "space_group": "Pm-3n", "property": "relaxed structure and ground state", "method": {"name": "PBE+D3", "program": "dft", "in_general": "The crystal is relaxed with density functional theory in a plane-wave PAW code, using PBE+D3, with spin. That is PBE, a GGA functional, with the D3(BJ) correction for dispersion forces. DFT starts from a learned potential's guess (PET-MAD or PET-OMat) where that lies near the starting structure, and from the starting structure too where the guess goes far. A few collinear magnetic orders are tried wherever a moment survives, and the relaxation keeps the starting symmetry unless such an order lowers it. All this is at 0 K, for perfectly ordered crystals, without zero-point energy, spin–orbit coupling or a Hubbard U."}, "values": {"volume_Å3_per_atom": 12.95, "density_g_per_cm3": 7.23, "formation_energy_eV_per_atom": -0.382, "band_gap_eV": 0.0, "magnetic_order": "none"}, "structure": {"cell": {"a": 4.697}, "sites": [["V", "6c", 0.25, 0, 0.5], ["Ge", "2a", 0, 0, 0]], "relaxed_in": "PBE+D3", "starting_structure": "a measured one from the Crystallography Open Database", "before_relaxation": {"space_group": "Pm-3n", "cell": {"a": 4.775}, "sites": [["V", "6c", 0.25, 0, 0.5], ["Ge", "2a", 0, 0, 0]]}}, "measured": ["Measured at an unlisted temperature: a = 4.775 Å (Soviet Physics - Solid State (New York) 20, 2090, 1978; COD 1538974). The relaxed volume is 4.8% smaller."], "notes_on_the_results": {"notes": ["Relaxed V₃Ge: space group Pm-3n, 8 atoms in the primitive cell, 12.95 Å³ per atom, 7.23 g/cm³", "Neighbours: V has 10 V (2 at 2.35 and 8 at 2.88 Å) and 4 Ge at 2.63 Å. Ge has 12 V at 2.63 Å [icosahedron].", "Formation energy: −0.382 eV per atom, from bcc V (space group Im-3m) and Ge (space group Fd-3m).", "Magnetism: no moments. No lower state came from starting with parallel or opposed spins. The first, coarse run had moments, which died in the relaxation.", "Band gap (PBE+D3): none, so it is a metal. The density of states at the Fermi level, averaged over about 0.1 eV, is 1.83 per eV per atom."]}, "run_times": {"this_calculation": ["PBE+D3 single point, 11 runs: from 3 s (8 atoms, 500 k-points, light settings) to 3.8 min (16 atoms, 250 k-points, spin-polarised, light settings) on 4 vCPUs (Intel Xeon), summing to 9.2 min.", "PBE+D3 single point (16 atoms, 6×6×6 k-mesh, spin-polarised, light settings): 33 s on 16 vCPUs (AMD EPYC).", "PBE+D3 relaxation, 2 runs (8 atoms, 500 k-points, spin-polarised, 6 steps): 56 to 64 s each on 4 vCPUs (Intel Xeon).", "PBE+D3 single point with band energies, 2 runs (8 atoms, 500 k-points, bands at 85 k-points): 10 to 11 s each on 4 vCPUs (Intel Xeon).", "s-dftd3, D3 dispersion energies at several volumes (8 atoms): 1 s on 4 vCPUs (Intel Xeon).", "Together these used 55 vCPU-minutes."]}}